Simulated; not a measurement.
{"formula": "CsHgAuSe2", "space_group": "Cmme", "property": "Bader charges", "method": {"name": "r²SCAN+rVV10, with Bader's analysis of the density", "program": "our DFT code", "known_error": "In our tests on over 100 crystals, our DFT code's and VASP's mean charges of an element differed by 0.01 e in the median, and by about 0.3 e at most, in perchlorates, where our DFT code's match a calculation with all the electrons."}, "notes": ["A Bader charge is not an oxidation state: in a salt it's usually smaller, and in an alloy it also counts how the atoms share the space.", "Our own script averages the atoms' charges, and gives any maximum of the density on a bond between two like atoms of a non-metal or metalloid to those atoms.", "The values leave out spin–orbit coupling.", "The remaining notes are on the crystal's structure and ground state.", "The gap in r²SCAN+rVV10 is typically 20 to 30% too narrow, by our tests."], "structure": {"cell": {"a": 6.727, "b": 13.85, "c": 6.566}, "sites": [["Cs", "4g", 0, 0.25, 0.265], ["Hg", "4a", 0.25, 0, 0], ["Au", "4d", 0, 0, 0.5], ["Se", "8m", 0, 0.114, 0.7799]], "relaxed_in": "r²SCAN+rVV10", "starting_structure": "a calculated one, made by putting other elements into a structure from the Materials Project or the Crystallography Open Database and relaxing it with the learned potential PET-OMat"}, "values": {"mean_charges_e": {"Cs": 0.82, "Hg": 0.38, "Au": -0.08, "Se": -0.56}, "mean_basin_volumes_Å3": {"Cs": 37.9, "Hg": 24.1, "Au": 28.1, "Se": 31.4}}, "ground_state": {"method": "r²SCAN+rVV10", "program": "our DFT code", "energy_above_hull_meV_per_atom": 1, "magnetic_order": "none"}, "run_times": {"this_property": ["Our DFT code, r²SCAN+rVV10 single point with Bader charges (10 atoms, 128 k-points): 50 s on 4 vCPUs (Intel Xeon)."]}}